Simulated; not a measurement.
{"formula": "KMnAuS2", "space_group": "Cmme", "property": "magnetic ground state among collinear orders", "method": {"name": "r²SCAN+rVV10", "program": "dft", "known_error": "On insulators without a U in our tests, it told rightly whether a magnet has a net moment or is an antiferromagnet in 124 of 135, missed measured ordered moments by 0.4 μB on average, and gave an order to 9 of 22 that really have none. Its competing phases and elements may have used any of our builds. Put on one zero, their energies agreed within 0.13 meV per atom in nine of ten, but about one magnetic run in fifty ended in another state."}, "notes": ["The moments are spins alone, and a site's is that within a sphere whose radius is about 0.4 of its atom's shortest bond.", "The values with spin–orbit coupling rest on a further run, with no atom moved and the spins started along c. All the others leave it out.", "Without a U, the gap in r²SCAN+rVV10 of a compound with moments on an open d shell can be several times too narrow."], "caution": "Some of these results are doubtful; see the notes after them.", "structure": {"cell": {"a": 5.982, "b": 13.394, "c": 5.694}, "sites": [["K", "4g", 0, 0.25, 0.2742], ["Mn", "4a", 0.25, 0, 0], ["Au", "4d", 0, 0, 0.5], ["S", "8m", 0, 0.116, 0.8032]], "relaxed_in": "r²SCAN+rVV10", "starting_structure": "a calculated one from the Alexandria database"}, "values": {"magnetic_order": "antiferromagnetic", "kind_of_order_is_decided_in_this_method": true, "net_moment_μB_per_formula_unit": 0.0, "site_moments_μB": {"Mn": [4.05, -4.05]}, "with_spin_orbit": {"sizes_of_spin_moments_μB": {"Mn": 4.04}}, "without_it_on_the_same_k_points": {"sizes_of_spin_moments_μB": {"Mn": 4.05}}, "list_of_orders": [{"order": "the ground state's order (spins opposed in all of the Mn–Mn pairs at 2.99 Å, none at 5.69 Å and all at 6.70 Å)", "energy_meV_per_magnetic_atom": -261}, {"order": "spins opposed in all of the Mn–Mn pairs at 2.99 Å, none at 5.69 Å and none at 6.70 Å", "energy_meV_per_magnetic_atom": -258}, {"order": "spins opposed in all of the Mn–Mn pairs at 2.99 Å, all at 5.69 Å and none at 6.70 Å", "energy_meV_per_magnetic_atom": -253}, {"order": "spins opposed in half of the Mn–Mn pairs at 2.99 Å, all at 5.69 Å and half at 6.70 Å", "energy_meV_per_magnetic_atom": -142}, {"order": "parallel spins", "energy_meV_per_magnetic_atom": 0}]}, "ground_state": {"method": "r²SCAN+rVV10", "program": "dft", "energy_above_hull_meV_per_atom": 0}, "notes_on_the_results": {"notes": ["By their coarse meshes of k-points, the list's energies can be several meV off.", "The crystal's relaxation moved far from the starting structure.", "The crystal's relaxation began in space group P2/c with 10 atoms in the primitive cell, and ended within 0.03 Å of the higher symmetry of space group Cmme.", "Spins are opposed in all of the Mn–Mn pairs at 2.99 Å. The spins form alternating (110) layers, 2.7 Å apart.", "This is the lowest state found from 26 collinear starts. The list's distances and energies, per Mn, are from rougher runs with fewer k-points, on one structure close to the final one. With the two compared states relaxed and with the full k-points, this state lies 200 meV per Mn below parallel spins. The list leaves out further states, from −38 up."]}}